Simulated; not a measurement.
{"formula": "YP3O9", "space_group": "C222_1", "property": "elastic stiffness", "method": {"name": "r²SCAN, from the stresses under strains of about 1% with the atoms relaxed, at 0 K", "program": "dft", "known_error": "In our tests of r²SCAN on semiconductors and insulators without moments, the bulk modulus was typically 6% from the measured one (167 crystals), and the shear modulus 4%, mostly too high (57)."}, "notes": ["The constants are the independent ones, in Voigt's notation, with x along a and y in the plane of a and b.", "The first three moduli are a polycrystal's, as Hill's means of Reuss's and Voigt's bounds, and they give the sound speeds and the Debye temperature. The hydrostatic bulk modulus is a single crystal's, in the limit of zero pressure. The minimum conductivity is Cahill's estimate of what vibrations alone would carry in the same solid fully disordered, at high temperature, and isn't the crystal's.", "An elastically stable crystal can still have unstable vibrations.", "The remaining notes are on the crystal's structure and ground state.", "The gap in r²SCAN is typically 20 to 30% too narrow, by our tests."], "structure": {"cell": {"a": 8.402, "b": 10.953, "c": 7.153}, "sites": [["Y", "4a", 0.1237, 0, 0], ["P", "4a", 0.7495, 0, 0], ["P", "8c", 0.0136, 0.3229, 0.457], ["O", "4b", 0, 0.3748, 0.25], ["O", "8c", 0.0163, 0.19, 0.0358], ["O", "8c", 0.1368, 0.3896, 0.9502], ["O", "8c", 0.1516, 0.0213, 0.6723], ["O", "8c", 0.1623, 0.3726, 0.5385]], "relaxed_in": "r²SCAN", "starting_structure": "a calculated one from the Alexandria database"}, "values": {"bulk_modulus_GPa": 82.4, "shear_modulus_GPa": 39.1, "young_modulus_GPa": 101, "poisson_ratio": 0.3, "elastically_stable": true, "elastic_constants_GPa": {"C11": 169, "C12": 79.9, "C13": 34.5, "C22": 175, "C23": 16.8, "C33": 150, "C44": 21.9, "C55": 26.6, "C66": 45.3}, "density_g_per_cm3": 3.29, "hydrostatic_bulk_modulus_GPa": 80.9, "bulk_modulus_bounds_GPa": [80.9, 84.0], "shear_modulus_bounds_GPa": [35.4, 42.9], "universal_anisotropy_index": 1.1, "bulk_over_shear_modulus": 2.11, "young_moduli_along_x_y_z_GPa": [127, 137, 143], "linear_compressibilities_along_x_y_z_per_TPa": [2.99, 3.81, 5.56], "longitudinal_sound_speed_km_per_s": 6.4, "transverse_sound_speed_km_per_s": 3.45, "mean_sound_speed_km_per_s": 3.85, "debye_temperature_K": 492, "minimum_lattice_thermal_conductivity_W_per_m_K": 1.4}, "ground_state": {"method": "r²SCAN", "program": "dft", "energy_above_hull_meV_per_atom": 11, "magnetic_order": "none"}, "notes_on_the_results": {"notes": ["The remaining notes are on the crystal's structure and ground state.", "The crystal lies 11 meV per atom above another structure of this formula, a measured one (COD 1533452) in space group P2_1/m."]}, "run_times": {"this_property": ["r²SCAN relaxation in a fixed cell for the elastic constants, 7 runs (26 atoms, 60 k-points): from 12 s (2 steps) to 40 s (8 steps) on 16 vCPUs, summing to 3.4 min."]}}